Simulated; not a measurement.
{"formula": "HoCuGe", "space_group": "P6_3mc", "property": "electric field gradients and quadrupole couplings", "method": {"name": "r²SCAN", "program": "our DFT code", "known_error": "In our tests on 74 crystals, 83 quadrupole couplings of various elements lay typically 10% from the measured ones, and within 25% four times in five, though small ones can be far off."}, "notes": ["The gradients are for atoms at rest. Vzz is the tensor's principal value of largest size. A coupling is the size of eQVzz/h, for the isotope's tabulated quadrupole moment Q (Stone, IAEA, INDC(NDS)-0833, 2021).", "In our tests on five metals of lanthanides with 4f in the core, each relaxed in both codes, our DFT code's and VASP's gradients at atoms other than the lanthanide and Pt differed by up to a quarter, and small ones and their asymmetries by more.", "Any hyperfine field from the 4f moments of Ho is left out.", "The remaining notes are on the crystal's structure and ground state.", "Ho is calculated as trivalent, with its 4f electrons held in the core, so their moment and levels are left out. Its PAW file is pslibrary's, regenerated with an added f projector that was set by agreement with VASP."], "caution": "Some of these results are doubtful; see the notes after them.", "values": {"sites": {"Ho": {"Vzz_1e21_V_per_m2": null}, "Cu": {"Vzz_1e21_V_per_m2": 4.37, "asymmetry": 0.0, "Vzz_axis": "along c", "isotope": "63Cu", "quadrupole_coupling_size_MHz": 23.3, "highest_NQR_line_MHz": 11.6}, "Ge": {"Vzz_1e21_V_per_m2": 3.58, "asymmetry": 0.0, "isotope": "73Ge", "quadrupole_coupling_size_MHz": 16.9, "highest_NQR_line_MHz": 2.82}}}, "structure": {"cell": {"a": 4.212, "c": 7.195}, "sites": [["Ho", "2a", 0, 0, 0], ["Cu", "2b", "1/3", "2/3", 0.2165], ["Ge", "2b", "1/3", "2/3", 0.774]], "relaxed_in": "r²SCAN", "starting_structure": "a calculated one from the Materials Project"}, "ground_state": {"method": "r²SCAN", "program": "our DFT code", "energy_above_hull_meV_per_atom": 0, "magnetic_order_without_4f_moments": "none"}, "notes_on_the_results": {"notes": ["In 10²¹ V/m², Vzz comes out as −2.51 (asymmetry 0.00) at Ho. That isn't given as a value, since the 4f electrons are frozen as a round shell, which leaves out their own gradient.", "By Löwdin's projections, Cu's d orbitals hold 9.70 electrons, and dxy + dx²−y² − (dxz + dyz)/2 − dz² is −0.06, with z along the axis of Vzz. These counts move charge from anions to cations, so they compare only between sites with like neighbours, and to about 0.03 electron. A positive imbalance makes Vzz more positive, but uneven p orbitals, which aren't counted, often outweigh it.", "At Ge, a coarser mesh of k-points may change the gradient by up to a quarter, or by 0.04 × 10²¹ V/m² where it is small."]}, "run_times": {"this_property": ["Our DFT code, r²SCAN single point with electric field gradients, 2 runs (6 atoms): 43 s (2,025 k-points) and 68 s (4,332 k-points) on 4 vCPUs (AMD EPYC).", "Our DFT code, r²SCAN single point (6 atoms, 1,008 k-points): 23 s on 4 vCPUs (AMD EPYC).", "Together these used 8.9 vCPU-minutes."]}}